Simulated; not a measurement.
{"property": "capture of carriers at a defect's level", "host": "rock-salt MgO", "formula": "MgO", "space_group": "Fm-3m", "defect": "Zr on a site of Mg", "symbol": "Zr_Mg", "level": "(+2/+1)", "series": ["Capture at the levels of Zr_Mg in rock-salt MgO", "Capture at the (+2/+1) level of Zr_Mg in rock-salt MgO, alone and with a neighbouring defect", "Capture at the (+2/+1) level of defects on a site of Mg in rock-salt MgO", "Capture at the (+2/+1) level of Zr on a cation's site, in several hosts"], "method": "Every value is calculated by DFT, and not measured, in our plane-wave PAW DFT code. Each is under its method's name: the screened hybrid HSE06; DD-r²SCAN, which is r²SCAN with a share of 1/ε∞ = 0.333 of unscreened exact exchange; the middle-range hybrid HISS; or plain r²SCAN, whose gap is too narrow. The cell has 160 sites, on r²SCAN's lattice, with one mean-value k-point and smooth cutoffs centred on 510 eV (HSE06 and HISS) and 540 eV (DD-r²SCAN and r²SCAN). Each charge's start came from a search of many sites, shapes and spins in r²SCAN and HSE06. HSE06 relaxed those starts. To find two states that a downhill path joins, one charge's structure is then given the other charge and relaxed. Each method relaxed both states at those spins, and followed each along the line through the minima, with closed shells kept unpolarised. Lower electronic states were searched for at both minima's structures, and not at the other points. The points take a looser SCF tolerance than the default, which moved a test's energy by under 0.2 meV. Where the carrier leaves its orbital on the defect, the difference of the two curves is extended as a straight line. Levels have Kumagai and Oba's correction (Phys. Rev. B 89, 195205), and count from that method's own band edges. The ions beyond the cell are added, as a second vibration that a point charge displaces, to the relaxation energies, Huang–Rhys factors, light, barriers and cross-sections. Cross-sections follow Alkauskas, Yan and Van de Walle (Phys. Rev. B 90, 075202), on each method's anharmonic curves. All take HSE06's electron–phonon coupling with the bands within 26 meV of the edge, uncorrected for the cell's charge, and a point charge's Sommerfeld factor at HSE06's harmonic mean mass. That analysis is by our own code. There is no spin–orbit coupling, dispersion term, vibrational entropy or narrowing of the gap by vibrations.", "lab_check": {"result": "This kind missed most of the marks that were set before it was compared with measurements. Only its levels passed. The figures are HSE06's, mostly for Si, Ge and GaN, and no gate oxide or silicon nitride was checked.", "levels": "Passed in HSE06 and DD-r²SCAN, and missed in the other two. 55 of 57 were found, and missed by 0.13 eV on average (10% of the gap), and by up to 0.67. DD-r²SCAN's missed by 0.13, HISS's by 0.18 and r²SCAN's by 0.28. Differences within a host missed by 0.14 eV, which is 90% of their mean size, though those over 0.2 eV had the right sign in 93% of pairs. The only three in oxides (Ga₂O₃ and ZnO) were all about 0.4 eV too shallow (34 to 71% of their depth). HSE06's gaps of GaN and AlN are 8% too narrow, and the other hybrids' 5 to 16% too wide. Oxides' gaps may be further off.", "relaxation_energies": "Missed. 20 were too large by 0.17 eV on average (53% of the measured mean), as an offset and not a factor, and the other hybrids' were larger still. In GaN about 0.07 eV of that comes from how the measured ones are defined. Changes within a host were good to 28%, and those over 0.1 eV had the right sign in 96% of pairs. Ten phonon energies were 37% too low, largely as they leave out the ions beyond the cell.", "light": "Missed. All 16 energies were too low, by 0.45 eV on average (17%; DD-r²SCAN's missed by 12% and HISS's by 11%) and by up to 1.3 in ZnO, though changes over 0.2 eV within a host all had the right sign. Ten widths in GaN were within 11% on average, but their order was unreliable.", "cross_sections": "Missed badly. 30 of 44 got a value. The 16 that release under three times their relaxation energy were off by a median factor of 10, and by up to 10⁵. The other 14 were off by a median factor of about 6,000, and by up to 10¹⁰ or more, nearly all too low, as were all 7 at attractive centres.", "barriers": "Missed. The cross-sections' own had a value for only 11, which missed by 0.02 eV on average, or as much as their size. Of the 16 classical barriers on the curves, 8 were under 0.1 eV, and the rest were 0.12 to 2.3 eV. So a high barrier or a small cross-section here doesn't show that the real capture is slow."}, "known_error": "A random sample, of 69 levels of 25 defects, was repeated in HSE06 in a cell about twice as large, at one k-point. In gaps over 2 eV the levels moved by 0.3% of the gap on average, the relaxation energies by 1.5% of their mean and the barriers by 5% of theirs. In narrower gaps those were 1.3%, 7% and 27%, the last mostly in a few cases. Cross-sections typically moved under twofold, but at worst by over 10⁵ (in Ge). By the later, fuller set of those repeats, about one in nine distances between the minima, and one in seven Huang–Rhys factors, moved by 10% or more. Searching 26 crossings in all coordinates changed their barriers by about 20% of their mean, and lowered 5 by over 0.1 eV. In a small cell, VASP's HSE06 repeated 172 sums of the two relaxation energies to 0.3% of their mean in the wider gaps, and to 0.5% in the narrower. In one more it ended in another electronic state, and was 55% higher. A barrier that rests on an extended curve is rough. Searching 47 defects again, with three times the random moves, found a state that was over 0.1 eV lower at 5 of their 154 stable charges (3%), all in oxides.", "definitions": "Q is the mass-weighted distance along the straight line from the higher charge's minimum (x = 0) to the lower's (x = 1). A charge's relaxation energy is its energy at the other's structure above its own minimum. Its phonon energy is from the cell's curvature along Q about that minimum, and its Huang–Rhys factor counts the phonons in its relaxation. A barrier on the curves is the least classical energy at which the two states meet, with the carrier at its band's edge. Tunnelling or a crossing off the line can make a real activation energy far lower, and a repulsive centre's field adds to it. Marcus's is (released − λ)²/4λ, for the mean relaxation energy λ, where the two are within twofold. A capture is inverted if it releases more than the final charge's relaxation energy. Light's energies are vertical ones, between the level and that band's edge. They're given where they lie in the gap and both charges keep the carrier on the defect, and don't show that it glows. A width is at half height, for a Gaussian. It takes one vibration along the line for all those in the cell, and so is narrower than they would give wherever soft and stiff ones both take part. A cross-section is for direct capture by many phonons alone, into one final structure, and is the coefficient over √(3kT/m), with the density-of-states mass. It leaves out capture through excited or hydrogen-like states, other vibrations, Auger capture and light, so a real one can be far larger. The carrier is taken to be in its band, though many oxides trap holes by themselves. A host's atom between the sites, with an empty site beside it, has sometimes just swung aside by about 1 Å, with its bonds whole. A small v is a vacancy.", "notes_with_values_in_HSE06_unless_they_name_another_method": ["Some of these results are doubtful; see the notes after them."], "band_gap_eV": {"HSE06": 6.54, "DD-r²SCAN": 8.62, "HISS": 7.81, "r²SCAN": 5.69}, "level_above_valence_band_eV": {"HSE06": 4.92, "DD-r²SCAN": 5.95, "HISS": 5.5, "r²SCAN": 4.17}, "distance_between_the_minima_u½Å": {"HSE06": 1.11, "DD-r²SCAN": 1.13, "HISS": 1.11, "r²SCAN": 1.09}, "longest_move_of_an_atom_Å": {"HSE06": 0.11, "DD-r²SCAN": 0.11, "HISS": 0.11, "r²SCAN": 0.1}, "part_of_each_relaxation_energy_from_ions_beyond_the_cell_eV": 0.42, "states": [{"charge": 2, "net_spin_μB": 0, "structure_in_HSE06": "One Zr lies on a 6-fold site of Mg, with 6 O at 2.08 Å.", "relaxation_energy_eV": {"HSE06": 1.28, "DD-r²SCAN": 1.35, "HISS": 1.35, "r²SCAN": 1.25}, "phonon_energy_meV": {"HSE06": 79, "DD-r²SCAN": 80, "HISS": 81, "r²SCAN": 78}, "Huang_Rhys_factor": {"HSE06": 16.0, "DD-r²SCAN": 16.0, "HISS": 16.0, "r²SCAN": 15.0}}, {"charge": 1, "net_spin_μB": 1, "structure_in_HSE06": "One Zr lies on a 6-fold site of Mg, with 6 O at 2.10 to 2.19 Å.", "relaxation_energy_eV": {"HSE06": 1.29, "DD-r²SCAN": 1.37, "HISS": 1.36, "r²SCAN": 1.24}, "phonon_energy_meV": {"HSE06": 77, "DD-r²SCAN": 78, "HISS": 79, "r²SCAN": 76}, "Huang_Rhys_factor": {"HSE06": 16.0, "DD-r²SCAN": 17.0, "HISS": 17.0, "r²SCAN": 15.0}}], "electron_capture": {"reaction": "Zr_Mg(+2) + e⁻ → Zr_Mg(+1)", "centre": "attractive", "energy_released_eV": {"HSE06": 1.62, "DD-r²SCAN": 2.67, "HISS": 2.31, "r²SCAN": 1.52}, "barrier_rests_on_an_extended_curve_in": "HSE06, DD-r²SCAN, HISS and r²SCAN", "barrier_on_the_curves_eV": {"HSE06": 0.02, "r²SCAN": 0.01}, "Marcus's_barrier_eV": {"HSE06": 0.02, "DD-r²SCAN": 0.32, "HISS": 0.17, "r²SCAN": 0.02}, "emitted_light_eV": {"HSE06": 0.34, "DD-r²SCAN": 1.31, "HISS": 0.95, "r²SCAN": 0.28}, "absorbed_light_that_frees_the_carrier_eV": {"HSE06": 2.9, "DD-r²SCAN": 4.03, "HISS": 3.66, "r²SCAN": 2.76}, "doubts_on_the_cross_section": "The coupling along the line is very weak, as it is where symmetry forbids it, so other vibrations, or a band just past the edge, may carry the capture. An attractive centre often captures much faster through its hydrogen-like states.", "direct_multiphonon_cross_section_at_300_K_cm²": {"HSE06": 1.1e-17, "DD-r²SCAN": 9.2e-20, "HISS": 9.2e-19, "r²SCAN": 1.2e-17}, "its_range_among_the_hybrids_in_decades": 2.1, "in_HSE06": {"coupling_eV_per_u½Å": 0.0008, "coupling_taken_at": "Zr_Mg(+1)", "Sommerfeld_factor_at_300_K": 20.0, "coefficient_at_300_K_cm³_per_s": 2.1e-10, "cross_section_cm²": {"150 K": 2.2e-17, "450 K": 7.3e-18}, "its_activation_energy_near_300_K_eV": -0.03}}, "hole_capture": {"reaction": "Zr_Mg(+1) + h⁺ → Zr_Mg(+2)", "centre": "repulsive", "energy_released_eV": {"HSE06": 4.92, "DD-r²SCAN": 5.95, "HISS": 5.5, "r²SCAN": 4.17}, "barrier_on_the_curves_eV": {"HSE06": "over 2.5", "DD-r²SCAN": "over 2.5", "HISS": "over 2.5"}, "Marcus's_barrier_eV": {"HSE06": "over 2.5", "DD-r²SCAN": "over 2.5", "HISS": "over 2.5", "r²SCAN": 1.73}, "emitted_light_eV": {"HSE06": 3.64, "DD-r²SCAN": 4.6, "HISS": 4.15, "r²SCAN": 2.93}, "its_width_at_0_K_eV": {"HSE06": 0.75, "DD-r²SCAN": 0.77, "HISS": 0.77, "r²SCAN": 0.73}, "absorbed_light_that_frees_the_carrier_eV": {"HSE06": 6.2, "DD-r²SCAN": 7.32, "HISS": 6.86, "r²SCAN": 5.41}, "doubts_on_the_cross_section": "In HSE06 the capture releases over three times its relaxation energy, where one vibration gives far too little, and other routes usually take over. The coupling along the line is very weak, as it is where symmetry forbids it, so other vibrations, or a band just past the edge, may carry the capture.", "direct_multiphonon_cross_section_at_300_K_cm²": {"HSE06": "under 1e-24", "DD-r²SCAN": "under 1e-24", "HISS": "under 1e-24", "r²SCAN": "under 1e-24"}, "in_HSE06": {"coupling_eV_per_u½Å": 0.0001, "coupling_taken_at": "Zr_Mg(+1)", "Sommerfeld_factor_at_300_K": 0.0013}}, "agreement_between_methods": {"the_level_lies": {"in the gap's upper half": "HSE06, DD-r²SCAN, HISS and r²SCAN"}, "the_lower_barrier_on_the_curves_is": {"the electron's": "HSE06, DD-r²SCAN, HISS and r²SCAN"}, "the_electron's_capture_is": {"inverted": "HSE06, DD-r²SCAN, HISS and r²SCAN"}, "the_hole's_capture_is": {"inverted": "HSE06, DD-r²SCAN, HISS and r²SCAN"}, "range_of_λ_among_the_hybrids_as_percent_of_its_mean": 6}, "atoms_in_HSE06": {"orbital_that_takes_the_carrier": "By Löwdin's projections at x = 0.5 and one k-point, which can make like atoms differ, it has 80% on Zr1 (mostly d), and 0% on the half of the atoms that is furthest from the defect.", "bonds_and_near_distances_that_change_most_Å_from_+2_to_+1": ["Mg4–O2 2.171 → 2.056", "O1–Mg3 2.171 → 2.056", "Mg2–O3 2.171 → 2.056", "Mg1–O4 2.170 → 2.056", "O2–Zr1 2.079 → 2.185", "O1–Zr1 2.079 → 2.185"], "columns": "atom | place at x = 0, in Å from the defect's middle | move to x = 1, in Å | moments at x = 0 and 1, in μB | Bader charges likewise", "nearest_atoms": ["Zr1 | 0.00 0.00 0.00 | 0.00 0.00 0.00 | 0.00 0.68 | 2.64 2.10", "O1 | 2.08 0.00 0.00 | 0.11 0.00 0.00 | 0.00 0.05 | -1.62 -1.67", "O2 | 0.00 0.00 -2.08 | 0.00 0.00 -0.11 | 0.00 0.05 | -1.62 -1.67", "O3 | -2.08 0.00 0.00 | -0.11 0.00 0.00 | 0.00 0.05 | -1.62 -1.67", "O4 | 0.00 0.00 2.08 | 0.00 0.00 0.11 | 0.00 0.05 | -1.62 -1.67", "O5 | 0.00 2.08 0.00 | 0.00 0.02 0.00 | 0.00 0.00 | -1.62 -1.64", "O6 | 0.00 -2.08 0.00 | 0.00 -0.02 0.00 | 0.00 0.00 | -1.62 -1.64", "Mg1 | 0.00 0.00 4.25 | 0.00 0.00 -0.01 | 0.00 0.00 | 1.74 1.74", "Mg2 | -4.25 0.00 0.00 | 0.01 0.00 0.00 | 0.00 0.00 | 1.74 1.74", "Mg3 | 4.25 0.00 0.00 | -0.01 0.00 0.00 | 0.00 0.00 | 1.74 1.74", "Mg4 | 0.00 0.00 -4.25 | 0.00 0.00 0.01 | 0.00 0.00 | 1.74 1.74"]}, "curves_in_HSE06": {"columns": "x | Q in u½Å | the cell's energy in eV above its own minimum, of Zr_Mg(+2) | of Zr_Mg(+1). Brackets mark a point that the curve leaves out, as one charge's electrons are changing their state there or before it, and a dash one that wasn't obtained.", "points": ["-1.61 | -1.78 | 2.616 | –", "-1.20 | -1.33 | 1.412 | –", "-0.80 | -0.89 | 0.610 | –", "-0.40 | -0.44 | 0.146 | (1.550)", "0.00 | 0.00 | 0.000 | (0.866)", "0.25 | 0.28 | 0.056 | 0.492", "0.50 | 0.55 | 0.221 | 0.217", "0.75 | 0.83 | 0.490 | 0.054", "1.00 | 1.11 | 0.861 | 0.000", "1.40 | 1.55 | 1.666 | 0.138", "1.84 | 2.03 | 2.823 | 0.599", "2.28 | 2.53 | 4.300 | 1.402", "2.74 | 3.04 | 6.167 | 2.605"]}, "host_crystal": {"primitive_cell_Å": ["2.1019 -2.1019 0.0000", "-2.1019 0.0000 -2.1019", "2.1019 2.1019 0.0000"], "supercell_matrix": [[1, 4, 5], [-1, -2, 3], [3, -2, -1]], "nearest_image_Å": 12.6, "means_over_directions_in_r²SCAN": {"optical_permittivity": 3.01, "static_permittivity": 9.8, "mean_longitudinal_optical_phonon_meV": 89}, "masses_of_one_band_and_valley_in_HSE06": {"electron": {"density_of_states": 0.36, "harmonic_mean": 0.36}, "hole": {"density_of_states": 2.3, "harmonic_mean": 0.86}}}, "notes_on_the_results": {"notes_with_values_in_HSE06_unless_they_name_another_method": ["In HSE06, DD-r²SCAN, HISS and r²SCAN the carrier changes its orbital on the defect between the minima. The curves keep to one orbital, so barriers beyond that change are less sure."]}, "run_times": ["HSE06 relaxation and search for lower electronic states in our DFT code, 3 runs (160 atoms): 21 to 44 s each on one H100.", "HSE06 in our DFT code: both charges' relaxations, the points of both curves, and the searches for lower electronic states (160 atoms): 217 s on one H100.", "HSE06 relaxation of the perfect supercell, and band edges in the primitive cell, in our DFT code (160 atoms): 14 s on one H200.", "HSE06 electron–phonon couplings with the band edges in our DFT code (160 atoms): 89 s on one H100.", "DD-r²SCAN in our DFT code: both charges' relaxations, the points of both curves, and the searches for lower electronic states (160 atoms): 302 s on one H100.", "DD-r²SCAN relaxation of the perfect supercell, and band edges in the primitive cell, in our DFT code (160 atoms): 20 s on one H200.", "HISS in our DFT code: both charges' relaxations, the points of both curves, and the searches for lower electronic states (160 atoms): 274 s on one H100.", "HISS relaxation of the perfect supercell, and band edges in the primitive cell, in our DFT code (160 atoms): 35 s on one H200.", "r²SCAN in our DFT code: both charges' relaxations, the points of both curves, and the searches for lower electronic states (160 atoms): 1,098 s on 32 vCPUs (AMD EPYC 9755).", "r²SCAN relaxation of the perfect supercell, and band edges in the primitive cell, in our DFT code (160 atoms): 13 s on 32 vCPUs (AMD EPYC)."]}